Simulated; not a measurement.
{"formula": "Al3AsSe3", "space_group": "Cm", "property": "second-order optical susceptibility", "method": {"name": "r²SCAN perturbation theory to third order, for the electrons at low frequency with the ions held, on the structure from r²SCAN+rVV10", "program": "The DFT code, with our own scripts for the figures over directions", "known_error": "In our tests on 17 crystals with gaps over 1.5 eV in r²SCAN, a main entry was typically 15% from the one measured with infrared light and at worst 3 times it, in NaNO₂, and small entries were far rougher."}, "notes": ["The response has local fields but no excitons, and keeps r²SCAN's own gap, which is about 1.6 eV on its k-mesh, though a mesh can miss the band edges.", "d is half of χ⁽²⁾, in Voigt's notation with x along a, y along b and z normal to both. Symmetry, and Kleinman's at low frequency, gives the entries that aren't listed, and all change sign in the inverted crystal.", "A powder's d is Kurtz and Perry's root mean square over orientations, which ignores phase matching. The largest d is a size, without its sign.", "The remaining notes are on the crystal's structure and ground state.", "The gap in r²SCAN+rVV10 is typically 20 to 30% too narrow, by our tests."], "structure": {"cell": {"a": 12.987, "b": 3.879, "c": 6.803, "beta": 99.13}, "sites": [["Al", "2a", 0, 0, 0], ["Al", "2a", 0.2304, 0, 0.7678], ["Al", "2a", 0.4935, 0, 0.5046], ["As", "2a", 0.4221, 0, 0.8142], ["Se", "2a", 0.1805, 0, 0.0788], ["Se", "2a", 0.6808, 0, 0.5493], ["Se", "2a", 0.9248, 0, 0.3109]], "relaxed_in": "r²SCAN+rVV10", "starting_structure": "a calculated one, made by putting other elements into a structure from the Materials Project or the Crystallography Open Database and relaxing it with the learned potential PET-OMat"}, "values": {"powder_d_pm_per_V": 11.6, "largest_d_with_pump_and_harmonic_polarised_alike_pm_per_V": 20.1, "light_polarised_for_that_d": "at θ = 79° from z and φ = 0° from x", "d_pm_per_V": {"d11": 17.9, "d32": -11.1, "d13": -8.65, "d31": 7.45, "d33": 2.56, "d12": -2.17}, "refractive_indices_for_light_polarised": {"at θ = 25° from z and φ = 0° from x": 2.448, "at θ = 65° from z and φ = 180° from x": 2.466, "along b": 2.475}, "miller_ratio_pm_per_V": 0.089}, "ground_state": {"method": "r²SCAN+rVV10", "program": "dft", "energy_above_hull_meV_per_atom": 13, "magnetic_order": "none"}, "notes_on_the_results": {"notes": ["Miller's ratio is the powder's d over the cube of the mean linear susceptibility. The run bounds its own numerical error at 0.01 pm/V in an entry of d."]}, "run_times": {"this_property": ["r²SCAN DFPT Raman tensors and χ⁽²⁾ with their ground state (7 atoms, 144 k-points, 1,008-point k-mesh for the density and further k-points of its own for the field's response): 3.2 min on 16 vCPUs (AMD EPYC)."]}}